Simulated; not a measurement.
{"formula": "Ca2NiWO6", "space_group": "P2_1/c", "property": "refractive index and optical absorption", "method": {"name": "r²SCAN+U by independent particles, moved to HSE06's gap, without excitons, local fields, phonons or spin–orbit coupling", "program": "dft", "known_error": "We have no test on magnets, and in our tests on 54 other crystals with direct gaps over 1.2 eV, it missed the refractive index measured below the gap by 3% on average."}, "notes": ["In a magnet one shift for all transitions is crude, and those within an ion's own shell, which colour many such crystals, are missing. If p, d or f levels of W form a band edge, spin–orbit coupling mixes them, which can brighten a weak or forbidden transition, though not one that parity forbids.", "Spin–orbit coupling, which is left out, narrows the band gap by an estimated 0.09 eV, and may move the onsets by as much.", "The onsets share the error of HSE06's gap. In our tests on 44 magnetic insulators of 3d metals, HSE06 missed the measured gap, mostly an edge of absorption, by 0.7 eV on average, and was usually too wide.", "The remaining notes are on the crystal's structure and ground state.", "In our tests on oxides of divalent Mn or Ni, the gap in r²SCAN with a U was mostly too narrow, by up to 1.8 eV.", "r²SCAN+U can choose the wrong magnetic order, or give one to a crystal that really has none."], "values": {"refractive_index_at_long_wavelengths": 2.13, "electronic_permittivity": 4.55, "refractive_index_at_589_nm": 2.2, "refractive_index_at_589_nm_by_polarisation": {"at 5° from c": 2.19, "nearly perpendicular to the bc plane": 2.2, "along b": 2.21}, "birefringence_at_long_wavelengths": 0.019, "birefringence_at_589_nm": 0.022, "abbe_number": 23, "onset_of_direct_absorption_at_1_per_μm_eV": 4.47, "onset_above_band_gap_eV": 0.19, "onset_of_direct_absorption_at_10_per_μm_eV": 4.61, "direct_absorption_at_589_nm_per_μm": 0, "efficiency_of_an_ideal_solar_cell_0.5_μm_thick_by_direct_absorption_percent": 0.0}, "structure": {"cell": {"a": 5.388, "b": 5.553, "c": 9.351, "beta": 124.8}, "sites": [["Ca", "4e", 0.2348, 0.0535, 0.7476], ["Ni", "2a", 0, 0, 0], ["W", "2d", 0.5, 0, 0.5], ["O", "4e", 0.1682, 0.1942, 0.4559], ["O", "4e", 0.2598, 0.7156, 0.4504], ["O", "4e", 0.3498, 0.0279, 0.2591]], "relaxed_in": "r²SCAN+U (U = 2.4 eV on Ni and 3 eV on W)", "starting_structure": "a measured one from the Crystallography Open Database"}, "ground_state": {"method": "r²SCAN+U", "program": "dft", "energy_above_hull_meV_per_atom": 0, "magnetic_order": "antiferromagnetic"}, "notes_on_the_results": {"notes": ["Every transition is moved up by 0.92 eV, which makes the least direct gap 4.36 eV, as in HSE06. The band gap in HSE06 is 4.28 eV, and without phonons nothing is absorbed between the two.", "The transition across r²SCAN+U's least direct gap is weak: its Kane energy 2|p|²/m is 0.01 eV, as a mean over polarisations. The first transition at that point whose mean Kane energy is 1 eV or more lies 0.19 eV higher.", "The polarisations' onsets lie close together: their spread, from where one reaches 1 per μm to where all do, is 0.01 eV.", "Up to 11 eV, the mean ε₂, smoothed, has a peak of 7.8 at 5.8 eV."]}, "run_times": {"this_property": ["HSE06 single point with band energies (40 atoms, 12 k-points, bands at 1 k-point, spin-polarised): 7.7 min on 16 vCPUs (AMD EPYC).", "r²SCAN+U single point with independent-particle optics, 2 runs (40 atoms, 96 k-points, spin-polarised): 2.3 min (1 k-point for the optics, 139 empty bands) and 94 min (186 empty bands) on 16 vCPUs (Intel Xeon).", "Together these used 28 vCPU-hours."]}}